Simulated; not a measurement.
{"formula": "C16H10HgN4O2", "space_group": "P-1", "property": "refractive index and optical absorption", "method": {"name": "r²SCAN+rVV10 by independent particles, moved to HSE06's gap, without excitons, local fields, phonons or spin–orbit coupling", "program": "dft", "known_error": "In our tests on three crystals of molecules or rare-gas atoms the refractive index was 6 to 9% too high, partly because their relaxed cells are denser than the measured ones."}, "notes": ["The onsets rest on HSE06's gap, which is too narrow in such crystals, and leave out excitons, which lower a real edge and so take back much of that error, or reverse it. In our two tests, that gap lay 0.3 and 0.4 eV above the measured edge of absorption.", "Coordinates of k are in the reciprocal axes of the conventional cell.", "The remaining notes are on the crystal's structure and ground state.", "In a crystal of molecules, the gap in r²SCAN+rVV10 was typically 35 to 45% narrower than by G₀W₀ in our tests."], "values": {"refractive_index_at_long_wavelengths": 2.0, "electronic_permittivity": 3.99, "refractive_index_at_589_nm": 2.14, "refractive_index_at_589_nm_by_polarisation": {"at 53° from a": 1.62, "at 17° from c": 2.12, "at 40° from b": 2.56}, "birefringence_at_long_wavelengths": 0.738, "birefringence_at_589_nm": 0.939, "abbe_number": null, "onset_of_direct_absorption_at_1_per_μm_eV": 2.7, "onset_above_band_gap_eV": 0.01, "onset_of_direct_absorption_at_10_per_μm_eV": 3.04, "direct_absorption_at_589_nm_per_μm": 0, "efficiency_of_an_ideal_solar_cell_0.5_μm_thick_by_direct_absorption_percent": 8.7}, "structure": {"cell": {"a": 4.552, "b": 7.268, "c": 10.753, "alpha": 107.92, "beta": 95.6, "gamma": 96.86}, "sites": [["Hg", "1a", 0, 0, 0], ["C", "2i", 0.0093, 0.2171, 0.7973], ["C", "2i", 0.0183, 0.6206, 0.3691], ["C", "2i", 0.0884, 0.236, 0.6772], ["C", "2i", 0.1774, 0.6608, 0.1333], ["C", "2i", 0.1963, 0.4981, 0.2987], ["C", "2i", 0.2763, 0.5191, 0.1805], ["C", "2i", 0.3187, 0.97, 0.7801], ["C", "2i", 0.3756, 0.993, 0.6541], ["O", "2i", 0.4365, 0.8569, 0.8291], ["N", "2i", 0.1212, 0.0792, 0.8428], ["N", "2i", 0.2662, 0.1168, 0.6056], ["H", "2i", 0.0475, 0.3895, 0.5388], ["H", "2i", 0.2387, 0.6775, 0.0417], ["H", "2i", 0.2792, 0.386, 0.3331], ["H", "2i", 0.421, 0.424, 0.1277], ["H", "2i", 0.481, 0.1, 0.4026]], "relaxed_in": "r²SCAN+rVV10", "starting_structure": "a measured one from the Crystallography Open Database"}, "ground_state": {"method": "r²SCAN+rVV10", "program": "dft", "energy_above_hull_meV_per_atom": 249, "magnetic_order": "none"}, "notes_on_the_results": {"notes": ["Every transition is moved up by 0.67 eV, which makes the least direct gap 2.69 eV, as in HSE06. That is also its band gap, to within 0.02 eV.", "The transition across r²SCAN+rVV10's least direct gap, at the zone-boundary point k = (0.5, −0.5, 0.5), is allowed: its Kane energy 2|p|²/m is 1.14 eV, as a mean over polarisations.", "Some polarisation reaches 1 per μm at 2.69 eV, and at 3.52 eV all of them do, a spread of 0.83 eV. The first polarisation lies at 22° from a and the last at 35° from b, 78° apart.", "Up to 10 eV, the mean ε₂, smoothed by 0.1 eV, has peaks of 2.5 at 3.4 eV, 5.5 at 5.2 eV, 4.7 at 5.7 eV and 2.3 at 8.2 eV.", "The mean index rises by 0.1724 from 656 to 486 nm, for an Abbe number of 6.6, which doesn't count, since the crystal absorbs at or near those wavelengths.", "Sunlight (AM1.5G) offers 4.2 mA/cm² above the band gap of 2.68 eV, of which a film 500 nm thick on a mirror, with no reflection at its front, absorbs 4.0. With only the radiative loss of a perfect absorber with that gap, a film's efficiency would be 8.7%.", "Local fields, which are strong in a molecule or a molecular ion, would lower the index most along its bonds, and can halve the birefringence, though they hardly changed a carbonate's. If p, d or f levels of Hg form a band edge, spin–orbit coupling mixes them, which can shrink the spread between polarisations."]}, "run_times": {"this_property": ["HSE06 single point with band energies (33 atoms, 30 k-points, bands at 4 k-points): 28 s on 16 vCPUs (Intel Xeon).", "r²SCAN+rVV10 single point with independent-particle optics (33 atoms, 72 k-points, 36-point k-mesh for the optics, 144 bands, k·p interpolation between the k-points): 21 s on 16 vCPUs (AMD EPYC).", "r²SCAN+rVV10 single point with independent-particle optics (33 atoms, 72 k-points, 1 k-point for the optics, 44 empty bands): 25 s on 16 vCPUs (AMD EPYC).", "Together these used 20 vCPU-minutes."]}}